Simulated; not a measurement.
{"formula": "HgTeO3", "space_group": "P-1", "property": "relaxed structure and formation energy", "method": {"name": "r²SCAN", "program": "our DFT code", "known_error": "On oxides and halides in our tests, it missed measured formation enthalpies by 0.07 eV per atom and volumes by 1% on average. Its competing phases and elements may have used any of our builds. Put on one zero, their energies agreed within 0.13 meV per atom in nine of ten, but about one magnetic run in fifty ended in another state."}, "notes": ["A learned potential took the relaxation's first steps, and DFT finished it. No distortion of lower symmetry was looked for, except any that an order of spins or orbitals brings, so the crystal may be unstable against one.", "The values with spin–orbit coupling rest on a further run, with no atom moved. All the others leave it out. In our tests on six compounds, our DFT code and VASP differed by 0.01 eV per atom on average in the coupling's effect on the formation energy.", "The hull is built from a list of measured and predicted phases of these elements, in the same method. Most of those were relaxed by a learned potential and then loosely by DFT, which in a few left the potential's cell as it was.", "A label such as Hg1 counts that element's sites, in the structure's order.", "The gap in r²SCAN is typically 20 to 30% too narrow, by our tests."], "values": {"formation_energy_eV_per_atom": -0.824, "energy_above_hull_meV_per_atom": 12, "cohesive_energy_eV_per_atom": 3.08, "band_gap_eV": 2.62, "gap_is_direct": false, "least_direct_gap_eV": 2.87, "density_g_per_cm3": 7.86, "volume_Å3_per_atom": 15.9, "magnetic_order": "none", "formation_energy_with_spin_orbit_eV_per_atom": -0.81, "band_gap_with_spin_orbit_eV": 2.59, "least_direct_gap_with_spin_orbit_eV": 2.85, "dimensions_of_bonding": 3, "is_polar": false, "nearest_neighbours_Å": {"Te–O": 1.87, "Hg–O": 2.07}, "neighbours": {"Hg1": "5 O at 2.18 to 2.50 Å", "Hg2": "6 O (2 at 2.07 to 2.09 and 4 at 2.58 to 2.83 Å, the nearest two 177° apart) [1 more O at 3.27 Å]", "Te1": "4 O (3 at 1.88 to 1.97 and 1 at 2.43 Å) [TeO₃ trigonal pyramid]", "Te2": "3 O (1 at 1.87, 1 at 1.89 and 1 at 1.93 Å) [TeO₃ trigonal pyramid]", "O1": "1 Te at 1.89 Å and 3 Hg (1 at 2.27, 1 at 2.58 and 1 at 2.72 Å)", "O2": "2 Te at 1.88 and 2.43 Å and 2 Hg at 2.60 and 2.83 Å", "O3 and O6": "1 Te at 1.93 to 1.97 Å and 2 Hg (1 at 2.07 to 2.09 and 1 at 2.49 to 2.50 Å)", "O4 and O5": "1 Te at 1.87 to 1.89 Å and 1 Hg at 2.18 to 2.42 Å (Te–O–Hg 110 to 115°)"}, "shortest_distances_of_other_pairs_Å": {"Hg–Hg": 3.32}, "lowest_mixture_of_other_formulas": [{"formula": "Hg3TeO6", "space_group": "Ia-3", "share_of_atoms": 0.4, "formation_energy_eV_per_atom": -0.708, "structure_is_from": "the Materials Project"}, {"formula": "TeO2", "space_group": "P4_32_12", "share_of_atoms": 0.36, "formation_energy_eV_per_atom": -1.056, "structure_is_from": "the Materials Project"}, {"formula": "Hg2TeO3", "space_group": "Ibam", "share_of_atoms": 0.24, "formation_energy_eV_per_atom": -0.72, "structure_is_by_analogy": true}], "energy_above_that_mixture_meV_per_atom": 12}, "measured": ["Measured on HgTeO3 (phase not stated): density 7.66 g/cm³.", "Measured on HgTeO3 (phase not stated): formation enthalpy -441.62 kJ/mol.", "Measured on HgTeO3 (phase not stated): formation enthalpy -0.91542 eV/atom."], "structure": {"cell": {"a": 6.229, "b": 7.403, "c": 7.597, "alpha": 93.35, "beta": 114.26, "gamma": 92.45}, "sites": [["Hg", "2i", 0.0497, 0.2213, 0.3432], ["Hg", "2i", 0.4324, 0.5615, 0.7324], ["Te", "2i", 0.0046, 0.3474, 0.8238], ["Te", "2i", 0.471, 0.0226, 0.7413], ["O", "2i", 0.2009, 0.5097, 0.362], ["O", "2i", 0.2023, 0.5449, 0.9841], ["O", "2i", 0.2207, 0.3228, 0.6954], ["O", "2i", 0.2523, 0.9598, 0.4854], ["O", "2i", 0.2655, 0.9448, 0.8521], ["O", "2i", 0.3652, 0.1966, 0.2215]], "relaxed_in": "r²SCAN", "before_relaxation": {"source": "a calculated one from the Materials Project", "space_group": "P-1", "cell": {"a": 6.198, "b": 7.415, "c": 7.522, "alpha": 93.15, "beta": 113.76, "gamma": 92.41}, "sites": [["Hg", "2i", 0.0463, 0.2202, 0.3461], ["Hg", "2i", 0.4358, 0.5596, 0.7314], ["Te", "2i", 0.0039, 0.3449, 0.8253], ["Te", "2i", 0.4761, 0.022, 0.7432], ["O", "2i", 0.2005, 0.5131, 0.3628], ["O", "2i", 0.2013, 0.5437, 0.9816], ["O", "2i", 0.2217, 0.3183, 0.6955], ["O", "2i", 0.255, 0.956, 0.4878], ["O", "2i", 0.2709, 0.9416, 0.8565], ["O", "2i", 0.3586, 0.1963, 0.2195]]}}, "notes_on_the_results": {"notes": ["Through its 5 O, Hg1 shares edges with 2 Hg, and corners with 5 Te. Through its 6 O, Hg2 shares edges with 4 Hg and 2 Te, and corners with 4 Te. Through its 4 O, Te1 shares edges with 2 Hg and 1 Te, and corners with 5 Hg. Through its 3 O, Te2 shares corners with 4 Hg.", "The strongest bonds, judged by their lengths, form a three-dimensional network, which would be layers without the Te–O bonds of 2.43 Å or more.", "The formation energy is relative to solid Hg, trigonal Te and O₂ molecules.", "Only estimates put some other structures of this formula higher, so one may still be lower. They rest partly on a stored DFT result in our DFT code's r²SCAN+rVV10, shifted by a fit to the scale of our DFT code's r²SCAN, and partly on a structure that a learned potential relaxed, and DFT didn't. The nearest are in space groups Pnma and P2_1/c, and are estimated to lie about 15 and 30 meV per atom higher.", "The relaxed crystal is itself among the listed phases, one from the Materials Project, and the Materials Project or the COD lists a sample in its space group.", "No moments survive from a start with parallel spins.", "The band gap is indirect, from the zone-boundary point k = (0.5, 0, 0) to a point near k = (−0.18, 0.38, 0.04). The least direct gap lies at a point near k = (−0.22, 0.37, 0.09). Here k is in the reciprocal axes of the conventional cell."]}, "run_times": {"relaxation_and_ground_state": ["The learned potential PET-MAD, first guess at the structure, which DFT may not use (20 atoms): 10 s on 4 vCPUs (AMD EPYC).", "Our DFT code, r²SCAN single point, 2 runs (20 atoms): 10 s (24 k-points) and 18 s (36 k-points, spin-polarised) on 4 vCPUs.", "Our DFT code, r²SCAN relaxation (20 atoms, 36 k-points, 11 steps): 24 s on 16 vCPUs (Intel Xeon).", "Our DFT code, r²SCAN relaxation (20 atoms, 144 k-points, 2 steps): 3 s on one H100 GPU.", "Our DFT code, r²SCAN single point with band energies (20 atoms, 36 k-points, bands at 140 k-points): 28 s on 16 vCPUs (Intel Xeon).", "Our DFT code, r²SCAN single point with band energies, 2 runs (20 atoms, 36 k-points): 15 s (bands at 45 k-points) and 43 s (bands at 83 k-points) on 4 vCPUs.", "Our DFT code, r²SCAN+SOC single point with band energies (20 atoms, 24 k-points, bands at 15 k-points): 26 s on 16 vCPUs (AMD EPYC).", "Together these used 27 vCPU-minutes and 3 s of an H100."]}}